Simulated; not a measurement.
{"formula": "SrScBi", "space_group": "I4/mmm", "property": "optical response and colour of a metal", "method": {"name": "r²SCAN+rVV10", "program": "dft", "known_error": "In our tests on 21 metals, its reflectance near 633 nm missed the measured one by 4 percentage points in the median, but by 19 to 28 in copper, TiN and AuAl₂, and in an earlier test by 38 in VN."}, "notes": ["The spectrum is that of independent particles, without local fields or spin–orbit coupling. The free electrons' damping isn't calculated, but taken as 0.1 eV. The transitions between bands are smeared by 0.1 eV, and their lifetimes, which would smooth peaks and dips, are left out.", "A reflectance is a flat surface's at normal incidence, and the colour is that of its mirror reflection in daylight. They and ε are means over polarisations. The film is free-standing and has that mean ε, and the sunlight is AM1.5G. The sphere is far smaller than the wavelength, and a value for a range is a mean over photon energy. The dip is the lowest clear local minimum from 390 to 750 nm, and its place is only rough.", "These are the figures of the magnetic order that is given, and can change much with that order. The plasma energy and colour can be far off if the moments are false.", "The lowest plasmon is taken as the first energy at which ε₁ rises through zero with an ε₂ under 2, or under 5 if that zero is sharp. The strongest peak of energy loss can lie far higher. Over 8 eV ε₁ often grazes zero, so the plasmon can be many eV wide, and another zero could have counted. Its energy hasn't been tested against measurement.", "The remaining notes are on the crystal's structure and ground state.", "r²SCAN+rVV10 can give a metal moments that are too large, or that the real one lacks, and can choose the wrong order."], "caution": "The crystal's structure or ground state is in some doubt; see the notes after the results.", "values": {"unscreened_plasma_energy_of_free_electrons_eV": 2.12, "least_unscreened_plasma_energy_over_polarisations_eV": 1.02, "polarisation_of_plasmon_and_onset": "across c", "lowest_plasmon_eV": 12.11, "interband_onset_eV": null, "reflectance_percent": {"450 nm": 42, "550 nm": 38, "633 nm": 31, "650 nm": 30}, "permittivity_at_633_nm": {"ε1": 11, "ε2": 4.7}, "dip_in_reflectance": {"wavelength_nm": 730, "reflectance_percent": 24}, "interband_ε2": {"0.5 eV": 9.7, "0.75 eV": 8.8, "1 eV": 8.5, "1.25 eV": 8.6, "1.5 eV": 7.3, "2 eV": 5.0, "3 eV": 12, "5 eV": 7.4}, "colour_CIELAB": {"L*": 67, "a*": -5, "b*": -6, "C*": 8}, "sunlight_absorbed_by_an_opaque_piece_percent": 65, "daylight_through_a_10_nm_film_percent": 41, "width_of_hyperbolic_range_eV": 0.06, "absorption_of_a_small_sphere_in_water_um2_per_um3": {"400 to 700 nm": 9.9, "700 to 1350 nm": 6.8}, "mean_interband_ε2_from_800_to_2500_nm": 8.6}, "structure": {"cell": {"a": 4.697, "c": 17.089}, "sites": [["Sr", "4e", 0, 0, 0.1706], ["Sc", "4c", 0, 0.5, 0], ["Bi", "4e", 0, 0, 0.3758]], "relaxed_in": "r²SCAN+rVV10", "starting_structure": "a calculated one from the Alexandria database"}, "ground_state": {"method": "r²SCAN+rVV10", "program": "dft", "energy_above_hull_meV_per_atom": 25, "magnetic_order": "ferromagnetic", "kind_of_order_is_decided_in_this_method": false}, "notes_on_the_results": {"notes": ["The free electrons' plasma energy is 2.12 eV (2.5 across c and 1.0 along c). The plasmon is given for light polarised across c, where the crystal conducts best. That polarisation's ε₁ first rises through zero at 0.70 eV, but with an ε₂ of 10 that is too damped to count as a plasmon. The lowest zero that is sharp, or has little loss, is the plasmon at 12.11 eV.", "Up to 8 eV, the mean ε₂ of the transitions between bands has local peaks of 14 at 2.7 eV and 10 at 4.3 eV. For light polarised across c, the ε₂ of the transitions between bands is already over 1 at 0.3 eV, the lowest energy that is looked at, so no onset is given. A clear window, in which it stays under 1 just above the plasmon, is looked for only where the plasmon lies under 5 eV.", "Between 0.5 and 5 eV, a small sphere of it in water absorbs with its most prominent peak at 1.53 eV, where its cross-section for each volume is 9.1 μm² per μm³ and ε is 5.0 + 6.4i for the polarisation that absorbs most. By 5 eV that cross-section has risen further, to 62. The sphere's plasmon needs ε₁ near −3.5 and a small ε₂.", "From 0.33 eV to 0.39 eV the crystal is hyperbolic: ε₁ is negative for one polarisation and positive for another, and in both larger in size than ε₂. The loss matters least at 0.35 eV, where ε is −28 + 23i across c and 9.5 + 7.5i along c. Its lower end is set by the positive ε₁, and just beyond it ε is 7.7 + 8.0i along c. Its upper end is set by the negative ε₁, and just beyond it ε is −19 + 19i across c.", "The remaining notes are on the crystal's structure and ground state.", "The magnetic order is undecided, since the lowest states are too close to rank with confidence."]}, "run_times": {"this_property": ["r²SCAN+rVV10 single point with independent-particle optics (6 atoms, 512 k-points, 109 bands, k·p interpolation between the k-points, spin-polarised): 2.0 min on 4 vCPUs (AMD EPYC)."]}}